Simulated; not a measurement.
{"series": "Capture at the (0/-1) level of Sb on an anion's site, in several hosts", "what_changes": "the host", "about": "These values are gathered from the members' own records, and the series may have further members that aren't given here. A pair of members is compared in the methods that have both. The methods disagree on it if two put it in opposite orders, each by more than any stated margin, and it's otherwise too close to tell if one is within that margin. Signs are counted likewise. A percentage is null where the mean size is within the margin. Agreement between methods doesn't show that they're right.", "quantities": [{"quantity": "the level above the valence band, in eV", "methods_and_checks": ["DFT, in supercells of 120 to 224 sites, with the screened hybrid HSE06, r²SCAN with 1/ε∞ of exact exchange (DD-r²SCAN), the middle-range hybrid HISS and plain r²SCAN. Each has its own band edges and its own curves, along the line between the two charges' minima. A small v is a vacancy. HSE06's levels passed their lab check, missing 55 measured ones, mostly in Si, Ge and GaN, by 0.13 eV on average (10% of the gap), while HISS's and r²SCAN's failed it. HSE06's differences within a host missed by 0.14 eV, nearly their own mean size, its only three in oxides were about 0.4 eV too shallow, and no gate oxide or silicon nitride was checked."], "members": [{"member": "Sb_N in wurtzite AlN", "note": "It's outside the gap in r²SCAN.", "HSE06": 5.55, "DD-r²SCAN": 6.06, "HISS": 6.14, "r²SCAN": 4.91}, {"member": "Sb_N in β-Si₃N₄", "note": "It lies on site 2 of N's 2 kinds (3 Si at a mean 1.74 Å in the crystal). -1 is never the stable charge. Its own record has further notes. In Sb_N(0), Sb has left its site. In Sb_N(-1), Sb has left its site.", "HSE06": 4.91, "DD-r²SCAN": 5.49, "HISS": 5.56, "r²SCAN": 4.24}], "agreement": {"margin": 0.03, "all methods": {"on_each_member's_sign": {"agree": 2, "disagree": 0}, "on_each_pair's_order": {"agree": 1, "disagree": 0}}, "DD-r²SCAN against HSE06": {"on_each_member's_sign": {"agree": 2, "disagree": 0}, "on_each_pair's_order": {"agree": 1, "disagree": 0}, "mean_difference": 0.545, "mean_absolute_difference_as_percent_of_the_mean_size": 10.4, "mean_absolute_difference_in_changes_between_members_as_percent_of_their_mean_size": 10.9}, "HISS against HSE06": {"on_each_member's_sign": {"agree": 2, "disagree": 0}, "on_each_pair's_order": {"agree": 1, "disagree": 0}, "mean_difference": 0.62, "mean_absolute_difference_as_percent_of_the_mean_size": 11.9, "mean_absolute_difference_in_changes_between_members_as_percent_of_their_mean_size": 9.4}, "r²SCAN against HSE06": {"on_each_member's_sign": {"agree": 2, "disagree": 0}, "on_each_pair's_order": {"agree": 1, "disagree": 0}, "mean_difference": -0.655, "mean_absolute_difference_as_percent_of_the_mean_size": 12.5, "mean_absolute_difference_in_changes_between_members_as_percent_of_their_mean_size": 4.7}}}, {"quantity": "the mean of the two charges' relaxation energies, in eV", "methods_and_checks": ["DFT, in supercells of 120 to 224 sites, with the screened hybrid HSE06, r²SCAN with 1/ε∞ of exact exchange (DD-r²SCAN), the middle-range hybrid HISS and plain r²SCAN. Each has its own band edges and its own curves, along the line between the two charges' minima. A small v is a vacancy. These missed their lab check: 20 in HSE06, mostly in GaN, were too large by 0.17 eV on average (53% of their mean), as an offset and not a factor, though changes within a host were good to 28%."], "members": [{"member": "Sb_N in wurtzite AlN", "note": "HSE06's, DD-r²SCAN's, HISS's and r²SCAN's rest on an extended curve.", "HSE06": 1.25, "DD-r²SCAN": 1.33, "HISS": 1.36, "r²SCAN": 1.24}, {"member": "Sb_N in β-Si₃N₄", "note": "It lies on site 2 of N's 2 kinds (3 Si at a mean 1.74 Å in the crystal). -1 is never the stable charge. Its own record has further notes. In Sb_N(0), Sb has left its site. In Sb_N(-1), Sb has left its site.", "HSE06": 1.37, "DD-r²SCAN": 1.52, "HISS": 1.52, "r²SCAN": 1.35}], "agreement": {"margin": 0.03, "all methods": {"on_each_member's_sign": {"agree": 2, "disagree": 0}, "on_each_pair's_order": {"agree": 1, "disagree": 0}}, "DD-r²SCAN against HSE06": {"on_each_member's_sign": {"agree": 2, "disagree": 0}, "on_each_pair's_order": {"agree": 1, "disagree": 0}, "mean_difference": 0.115, "mean_absolute_difference_as_percent_of_the_mean_size": 8.8, "mean_absolute_difference_in_changes_between_members_as_percent_of_their_mean_size": 58.3}, "HISS against HSE06": {"on_each_member's_sign": {"agree": 2, "disagree": 0}, "on_each_pair's_order": {"agree": 1, "disagree": 0}, "mean_difference": 0.13, "mean_absolute_difference_as_percent_of_the_mean_size": 9.9, "mean_absolute_difference_in_changes_between_members_as_percent_of_their_mean_size": 33.3}, "r²SCAN against HSE06": {"on_each_member's_sign": {"agree": 2, "disagree": 0}, "on_each_pair's_order": {"agree": 1, "disagree": 0}, "mean_difference": -0.015, "mean_absolute_difference_as_percent_of_the_mean_size": 1.1, "mean_absolute_difference_in_changes_between_members_as_percent_of_their_mean_size": 8.3}}}, {"quantity": "the classical barrier to capturing an electron, in eV, where the level is in the gap and the curves give one under 2.5", "methods_and_checks": ["DFT, in supercells of 120 to 224 sites, with the screened hybrid HSE06, r²SCAN with 1/ε∞ of exact exchange (DD-r²SCAN), the middle-range hybrid HISS and plain r²SCAN. Each has its own band edges and its own curves, along the line between the two charges' minima. A small v is a vacancy. These missed their lab check: half of 16 in HSE06 were 0.12 to 2.3 eV where the measured activation energy is under 0.09, so a high one doesn't show that the real capture is slow."], "members": [{"member": "Sb_N in wurtzite AlN", "note": "HSE06's rests on an extended curve."}, {"member": "Sb_N in β-Si₃N₄", "note": "It lies on site 2 of N's 2 kinds (3 Si at a mean 1.74 Å in the crystal). -1 is never the stable charge. Its own record has further notes. In Sb_N(0), Sb has left its site. In Sb_N(-1), Sb has left its site. HSE06's, DD-r²SCAN's, HISS's and r²SCAN's rest on an extended curve.", "HSE06": 0.06, "DD-r²SCAN": 0.0, "HISS": 0.05, "r²SCAN": 0.09}]}]}